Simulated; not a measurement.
{"formula": "AgZnCr4S8", "space_group": "F-43m", "property": "relaxed structure and formation energy", "method": {"name": "r²SCAN", "program": "dft", "known_error": "On magnetic metals in our tests, it missed measured formation enthalpies by 0.08 eV per atom and volumes by 2% on average. Its competing phases and elements may have used any of our builds. Put on one zero, their energies agreed within 0.13 meV per atom in nine of ten, but about one magnetic run in fifty ended in another state."}, "notes": ["A learned potential took the relaxation's first steps, and DFT finished it. No distortion of lower symmetry was looked for, except any that an order of spins or orbitals brings, so the crystal may be unstable against one.", "The hull is built from a list of measured and predicted phases of these elements, in the same method. Most of those were relaxed by a learned potential and then loosely by DFT, which in a few left the potential's cell as it was.", "In our tests the cohesive energies of 22 transition metals missed by 0.4 eV per atom on average, and a compound carries its elements' errors in proportion.", "The states at the Fermi level are averaged over about 0.1 eV.", "A label such as S1 counts that element's sites, in the structure's order.", "Our list of phases has no other structure of this formula, so none was compared.", "Without a U, r²SCAN can turn an insulating sulfide or selenide with moments into a metal, as r²SCAN did GaV₄S₈ in our tests, though most such metals had no gap in HSE06 either.", "r²SCAN can give a metal moments that are too large, or that the real one lacks, and can choose the wrong order."], "values": {"formation_energy_eV_per_atom": -0.923, "energy_above_hull_meV_per_atom": 12, "cohesive_energy_eV_per_atom": 3.92, "band_gap_eV": 0.0, "states_at_fermi_level_per_eV_per_atom": 0.47, "unenhanced_sommerfeld_coefficient_mJ_per_K2_per_mol_of_atoms": 1.11, "density_g_per_cm3": 4.14, "volume_Å3_per_atom": 18.26, "magnetic_order": "ferromagnetic", "kind_of_order_is_decided_in_this_method": true, "net_moment_μB_per_formula_unit": 11.01, "dimensions_of_bonding": 3, "is_polar": false, "nearest_neighbours_Å": {"Zn–S": 2.35, "Cr–S": 2.38, "Ag–S": 2.42}, "neighbours": {"Ag": "4 S at 2.42 Å [AgS₄ tetrahedron]", "Zn": "4 S at 2.35 Å [ZnS₄ tetrahedron]", "Cr": "6 S (3 at 2.38 and 3 at 2.43 Å) [CrS₆ octahedron, angles 83 to 96°]", "S1": "1 Zn at 2.35 Å and 3 Cr at 2.43 Å", "S2": "3 Cr at 2.38 Å and 1 Ag at 2.42 Å"}, "shortest_distances_of_other_pairs_Å": {"Cr–Cr": 3.54}, "lowest_mixture_of_other_formulas": [{"formula": "ZnCr2S4", "space_group": "Fd-3m", "share_of_atoms": 0.5, "formation_energy_eV_per_atom": -1.072, "structure_is_from": "the Materials Project"}, {"formula": "AgCrS2", "space_group": "R-3m", "share_of_atoms": 0.286, "formation_energy_eV_per_atom": -0.744, "structure_is_by_analogy": true}, {"formula": "Cr2S3", "space_group": "R-3", "share_of_atoms": 0.179, "formation_energy_eV_per_atom": -1.044, "structure_is_from": "the Materials Project"}, {"formula": "S", "share_of_atoms": 0.036}], "energy_above_that_mixture_meV_per_atom": 12}, "structure": {"cell": {"a": 10.074}, "sites": [["Ag", "4a", 0, 0, 0], ["Zn", "4c", 0.25, 0.25, 0.25], ["Cr", "16e", 0.6258, 0.6258, 0.6258], ["S", "16e", 0.3846, 0.3846, 0.3846], ["S", "16e", 0.8611, 0.8611, 0.8611]], "relaxed_in": "r²SCAN", "before_relaxation": {"source": "a calculated one, made by putting other elements into a structure from the Materials Project or the Crystallography Open Database and relaxing it with the learned potential PET-OMat", "space_group": "F-43m", "cell": {"a": 10.094}, "sites": [["Ag", "4a", 0, 0, 0], ["Zn", "4c", 0.25, 0.25, 0.25], ["Cr", "16e", 0.6262, 0.6262, 0.6262], ["S", "16e", 0.3857, 0.3857, 0.3857], ["S", "16e", 0.8604, 0.8604, 0.8604]]}}, "notes_on_the_results": {"notes": ["Through its 4 S, Ag shares corners with 12 Cr. Through its 4 S, Zn shares corners with 12 Cr. Through its 6 S, Cr shares edges with 6 Cr, and corners with 3 Ag and 3 Zn.", "The formation energy is relative to fcc Ag, hcp Zn, antiferromagnetic bcc Cr and orthorhombic S₈.", "The AgCrS₂ in the mixture lies 14 meV per atom below a measured form, which is in space group R3m (COD 1534298).", "The relaxed crystal is itself among the listed phases, one built by analogy with a form of AgInCr₄S₈.", "Its Fermi level lies about 0.2 eV below a gap of about 1.0 eV, with 1 hole between them for every 14 atoms."]}, "run_times": {"relaxation_and_ground_state": ["The learned potential PET-OMat, first guess at the structure, which DFT may not use (14 atoms): 9 s on 4 vCPUs (AMD EPYC).", "r²SCAN single point, 7 runs (14 atoms): from 5 s (5×5×5 k-mesh, light settings) to 43 s (5×5×5 k-mesh, spin-polarised, light settings) on 4 vCPUs, summing to 2.4 min.", "r²SCAN single point, 5 runs (28 atoms, spin-polarised): from 10 s (64 k-points, light settings) to 33 s (256 k-points) on 16 vCPUs (AMD EPYC), summing to 1.9 min.", "r²SCAN relaxation, 2 runs (spin-polarised, 5 steps): 10 s (14 atoms, 6×6×6 k-mesh) and 55 s (28 atoms, 108 k-points) on 16 vCPUs (AMD EPYC).", "r²SCAN single point with band energies (14 atoms, 8×8×8 k-mesh, bands at 47 k-points, spin-polarised): 22 s on 16 vCPUs (AMD EPYC).", "r²SCAN single point with band energies (14 atoms, 8×8×8 k-mesh, bands at 2 k-points, spin-polarised): 50 s on 4 vCPUs (Intel Xeon 6975P-C).", "Together these used 67 vCPU-minutes."]}}